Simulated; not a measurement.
{"material": "Zn₀.₇₅Mg₀.₂₅Te/InAs on InAs(110)", "family": "junctions between semiconductors of different families", "design": {"substrate": "InAs", "face": "110", "first": "Zn0.75Mg0.25Te", "second": "InAs"}, "junction": "Zn₀.₇₅Mg₀.₂₅Te/InAs on InAs(110)", "substrate": "InAs", "face": "110", "method": "VASP. Each layer is strained to the substrate's lattice and relaxed in r²SCAN+rVV10. Its band edges are HSE06's, plus the shift that spin–orbit coupling gives the valence edge in r²SCAN. A superlattice of the two, relaxed in r²SCAN, lines them up. An alloy's conduction edge is the centre of its lowest unfolded valley. Its valence edge comes from the centre of its cell's three top levels, split again by the standard three-band formula, with its parents' calculated splitting under this strain and the cell's own strength of spin–orbit coupling.", "check_against_measurements": {"summary": "Against 14 measured junctions between families, the barrier for holes missed by 0.38 eV on average and by up to 0.75. Ten have germanium or its tin alloy as one side, six of them from one laboratory, and all ten steps came out too large in size. Only two join a III–V to a II–VI, and both came out about 0.2 eV too small. The other two, with silicon and copper chloride, came out 0.6 eV too small, and silicon-rich layers were left out of these rules after that was seen. Ten were measured on (001), where the offset depends on the interface's make-up, and all were calculated on (110). Barriers for electrons missed by 0.34 on average, their changes were no better than predicting none, and the gaps weren't scored.", "properties": {"barrier for holes": {"bar": "missed, with values 0.38 eV off on average against a bar of 0.34, though its error in a change is 0.17 where predicting no change has 0.49", "least_change_taken_as_resolved": "0.65 eV"}}, "failed": {"barrier for electrons": "an error in a change of 0.34 eV, against a bar of 0.17 and 0.33 for predicting no change"}}, "limits": "The atoms are at rest and the interfaces abrupt. Each layer is taken as coherent and uniform, whether or not it could be grown so. This method's gaps are mostly too small, by up to about 0.3 eV in cubic III–V compounds, 0.5 in cubic II–VI ones and 0.9 in ZnO, so it can close a narrow gap that is really open. Real interfaces between families mix and dope each other, which is left out. Against the centre of the top levels in cells of 256 atoms, in r²SCAN without spin–orbit coupling, an alloy's valence edge was mostly within 0.04 eV, but up to 0.12 too low in alloys of very unlike anions, whose highest, partly localised level lay up to 0.18 above it. The small cell also mixes the valleys, so the conduction edge can lie 0.3 eV above the cell's lowest level, and is then uncertain by about 0.1.", "definition": "A barrier is the step in energy that a carrier meets in passing from the first layer into the second, as the mean of the superlattice's two interfaces. For electrons it is the second layer's conduction edge less the first's, and for holes the first layer's valence edge less the second's.", "barriers_eV": {"HSE06": {"electrons": -1.61, "holes": -0.379}, "HSE06 with spin–orbit coupling": {"electrons": -1.61, "holes": -0.238}}, "alignment_as_calculated": "of type I, with both carriers in the second layer, though its smaller barrier is near enough to zero for the method's error to change the type", "first_layer": {"material": "Zn0.75Mg0.25Te", "cell": "one special quasirandom structure of 32 atoms", "unstrained_a_by_Vegards_law_A": 6.178, "mean_strain_in_plane_percent": -1.49, "strain_along_growth_axis_percent": 1.29, "mean_tensile_stress_in_plane_GPa": -1.3, "mean_bond_lengths_A": {"Mg–Te": 2.745, "Zn–Te": 2.634}, "band_gap_eV": {"HSE06": 2.397, "HSE06 with spin–orbit coupling": 2.148}, "HSE06_valleys_above_conduction_edge_eV": {"Γ": [0.0], "L": [0.53, 0.55, 0.38, 0.38], "X": [0.64, 0.62, 0.45], "Δ": [0.68, 0.67, 0.52]}, "splitting_of_top_two_valence_bands_from_its_parents_under_this_strain_eV": 0.106, "small_cells_own_highest_level_above_the_valence_edge_eV": -0.0, "structure_before_relaxing": {"cell_A": [[8.607, 0.0, 0.0], [0.0, 12.172, 0.0], [0.0, 0.0, 8.816]], "symbols": ["Zn", "Te", "Zn", "Te", "Zn", "Te", "Zn", "Te", "Zn", "Te", "Zn", "Te", "Mg", "Te", "Mg", "Te", "Zn", "Te", "Zn", "Te", "Mg", "Te", "Zn", "Te", "Zn", "Te", "Zn", "Te", "Mg", "Te", "Zn", "Te"], "positions_A": [[0.0, 0.0, 1.102], [0.0, 1.522, 3.306], [2.152, 3.043, 3.306], [2.152, 4.564, 1.102], [0.0, 0.0, 5.51], [0.0, 1.522, 7.714], [2.152, 3.043, 7.714], [2.152, 4.564, 5.51], [0.0, 6.086, 1.102], [0.0, 7.608, 3.306], [2.152, 9.129, 3.306], [2.152, 10.65, 1.102], [0.0, 6.086, 5.51], [0.0, 7.608, 7.714], [2.152, 9.129, 7.714], [2.152, 10.65, 5.51], [4.303, 0.0, 1.102], [4.303, 1.522, 3.306], [6.455, 3.043, 3.306], [6.455, 4.564, 1.102], [4.303, 0.0, 5.51], [4.303, 1.522, 7.714], [6.455, 3.043, 7.714], [6.455, 4.564, 5.51], [4.303, 6.086, 1.102], [4.303, 7.608, 3.306], [6.455, 9.129, 3.306], [6.455, 10.65, 1.102], [4.303, 6.086, 5.51], [4.303, 7.608, 7.714], [6.455, 9.129, 7.714], [6.455, 10.65, 5.51]]}, "structure_after_relaxing": {"cell_A": [[8.607, 0.0, 0.0], [0.0, 12.172, 0.0], [0.0, 0.0, 8.85]], "symbols": ["Zn", "Te", "Zn", "Te", "Zn", "Te", "Zn", "Te", "Zn", "Te", "Zn", "Te", "Mg", "Te", "Mg", "Te", "Zn", "Te", "Zn", "Te", "Mg", "Te", "Zn", "Te", "Zn", "Te", "Zn", "Te", "Mg", "Te", "Zn", "Te"], "positions_A": [[-0.02, 0.041, 1.122], [-0.013, 1.503, 3.314], [2.133, 3.033, 3.27], [2.145, 4.569, 1.112], [-0.024, 0.028, 5.526], [0.002, 1.488, 7.759], [2.141, 3.035, 7.799], [2.153, 4.403, 5.532], [-0.014, 6.075, 1.125], [0.005, 7.648, 3.228], [2.146, 9.177, 3.265], [2.153, 10.749, 1.173], [-0.002, 6.083, 5.504], [-0.074, 7.563, 7.823], [2.126, 9.167, 7.784], [2.085, 10.637, 5.455], [4.328, 0.035, 1.113], [4.311, 1.571, 3.225], [6.471, 3.038, 3.283], [6.469, 4.544, 1.124], [4.317, 0.048, 5.508], [4.308, 1.55, 7.827], [6.474, 3.034, 7.797], [6.457, 4.4, 5.533], [4.325, 6.072, 1.124], [4.306, 7.663, 3.236], [6.468, 9.174, 3.275], [6.459, 10.678, 1.105], [4.309, 6.085, 5.507], [4.362, 7.586, 7.82], [6.46, 9.159, 7.792], [6.516, 10.57, 5.537]]}}, "second_layer": {"material": "InAs", "cell": "four atoms", "unstrained_a_by_Vegards_law_A": 6.086, "mean_strain_in_plane_percent": 0.0, "strain_along_growth_axis_percent": -0.0, "mean_tensile_stress_in_plane_GPa": -0.0, "mean_bond_lengths_A": {"In–As": 2.635}, "band_gap_eV": {"HSE06": 0.407, "HSE06 with spin–orbit coupling": 0.3}, "HSE06_valleys_above_conduction_edge_eV": {"Γ": [-0.0], "L": [1.19, 1.19, 1.19, 1.19], "X": [1.74, 1.74, 1.74], "Δ": [1.8, 1.8, 1.8]}, "r2SCAN_splitting_of_top_two_valence_bands_eV": 0.0, "structure_before_relaxing": {"cell_A": [[4.303, 0.0, 0.0], [0.0, 6.086, 0.0], [0.0, 0.0, 4.303]], "symbols": ["In", "As", "In", "As"], "positions_A": [[0.0, 0.0, 1.076], [0.0, 1.522, 3.228], [2.152, 3.043, 3.228], [2.152, 4.564, 1.076]]}, "structure_after_relaxing": {"cell_A": [[4.303, 0.0, 0.0], [0.0, 6.086, 0.0], [0.0, 0.0, 4.303]], "symbols": ["In", "As", "In", "As"], "positions_A": [[0.0, 0.0, 1.076], [0.0, 1.522, 3.228], [2.152, 3.043, 3.228], [2.152, 4.564, 1.076]]}}, "superlattice_before_relaxing": {"cell_A": [[8.607, 0.0, 0.0], [0.0, 12.172, 0.0], [0.0, 0.0, 34.913]], "symbols": ["Zn", "Te", "Zn", "Te", "Zn", "Te", "Zn", "Te", "Zn", "Te", "Zn", "Te", "Mg", "Te", "Mg", "Te", "Zn", "Te", "Zn", "Te", "Mg", "Te", "Zn", "Te", "Zn", "Te", "Zn", "Te", "Mg", "Te", "Zn", "Te", "Zn", "Te", "Zn", "Te", "Zn", "Te", "Zn", "Te", "Zn", "Te", "Zn", "Te", "Mg", "Te", "Mg", "Te", "Zn", "Te", "Zn", "Te", "Mg", "Te", "Zn", "Te", "Zn", "Te", "Zn", "Te", "Mg", "Te", "Zn", "Te", "In", "As", "In", "As", "In", "As", "In", "As", "In", "As", "In", "As", "In", "As", "In", "As", "In", "As", "In", "As", "In", "As", "In", "As", "In", "As", "In", "As", "In", "As", "In", "As", "In", "As", "In", "As", "In", "As", "In", "As", "In", "As", "In", "As", "In", "As", "In", "As", "In", "As", "In", "As", "In", "As", "In", "As", "In", "As", "In", "As", "In", "As", "In", "As"], "positions_A": [[8.587, 0.041, 1.122], [8.594, 1.503, 3.314], [2.133, 3.033, 3.27], [2.145, 4.569, 1.112], [8.583, 0.028, 5.526], [0.002, 1.488, 7.759], [2.141, 3.035, 7.799], [2.153, 4.403, 5.532], [8.593, 6.075, 1.125], [0.005, 7.648, 3.228], [2.146, 9.177, 3.265], [2.153, 10.749, 1.173], [8.605, 6.083, 5.504], [8.532, 7.563, 7.823], [2.126, 9.167, 7.784], [2.085, 10.637, 5.455], [4.328, 0.035, 1.113], [4.311, 1.571, 3.225], [6.471, 3.038, 3.283], [6.469, 4.544, 1.124], [4.317, 0.048, 5.508], [4.308, 1.55, 7.827], [6.474, 3.034, 7.797], [6.457, 4.4, 5.533], [4.325, 6.072, 1.124], [4.306, 7.663, 3.236], [6.468, 9.174, 3.275], [6.459, 10.678, 1.105], [4.309, 6.085, 5.507], [4.362, 7.586, 7.82], [6.46, 9.159, 7.792], [6.516, 10.57, 5.537], [8.587, 0.041, 9.972], [8.594, 1.503, 12.164], [2.133, 3.033, 12.119], [2.145, 4.569, 9.962], [8.583, 0.028, 14.376], [0.002, 1.488, 16.609], [2.141, 3.035, 16.649], [2.153, 4.403, 14.382], [8.593, 6.075, 9.975], [0.005, 7.648, 12.077], [2.146, 9.177, 12.115], [2.153, 10.749, 10.023], [8.605, 6.083, 14.353], [8.532, 7.563, 16.673], [2.126, 9.167, 16.634], [2.085, 10.637, 14.304], [4.328, 0.035, 9.963], [4.311, 1.571, 12.075], [6.471, 3.038, 12.133], [6.469, 4.544, 9.974], [4.317, 0.048, 14.357], [4.308, 1.55, 16.677], [6.474, 3.034, 16.647], [6.457, 4.4, 14.383], [4.325, 6.072, 9.974], [4.306, 7.663, 12.086], [6.468, 9.174, 12.124], [6.459, 10.678, 9.955], [4.309, 6.085, 14.356], [4.362, 7.586, 16.669], [6.46, 9.159, 16.641], [6.516, 10.57, 14.387], [8.607, 0.0, 18.775], [8.607, 1.522, 20.927], [2.152, 3.043, 20.927], [2.152, 4.564, 18.775], [8.607, 0.0, 23.079], [8.607, 1.522, 25.231], [2.152, 3.043, 25.231], [2.152, 4.564, 23.079], [8.607, 0.0, 27.382], [8.607, 1.522, 29.534], [2.152, 3.043, 29.534], [2.152, 4.564, 27.382], [8.607, 0.0, 31.686], [8.607, 1.522, 33.838], [2.152, 3.043, 33.838], [2.152, 4.564, 31.686], [8.607, 6.086, 18.775], [8.607, 7.608, 20.927], [2.152, 9.129, 20.927], [2.152, 10.65, 18.775], [8.607, 6.086, 23.079], [8.607, 7.608, 25.231], [2.152, 9.129, 25.231], [2.152, 10.65, 23.079], [8.607, 6.086, 27.382], [8.607, 7.608, 29.534], [2.152, 9.129, 29.534], [2.152, 10.65, 27.382], [8.607, 6.086, 31.686], [8.607, 7.608, 33.838], [2.152, 9.129, 33.838], [2.152, 10.65, 31.686], [4.303, 0.0, 18.775], [4.303, 1.522, 20.927], [6.455, 3.043, 20.927], [6.455, 4.564, 18.775], [4.303, 0.0, 23.079], [4.303, 1.522, 25.231], [6.455, 3.043, 25.231], [6.455, 4.564, 23.079], [4.303, 0.0, 27.382], [4.303, 1.522, 29.534], [6.455, 3.043, 29.534], [6.455, 4.564, 27.382], [4.303, 0.0, 31.686], [4.303, 1.522, 33.838], [6.455, 3.043, 33.838], [6.455, 4.564, 31.686], [4.303, 6.086, 18.775], [4.303, 7.608, 20.927], [6.455, 9.129, 20.927], [6.455, 10.65, 18.775], [4.303, 6.086, 23.079], [4.303, 7.608, 25.231], [6.455, 9.129, 25.231], [6.455, 10.65, 23.079], [4.303, 6.086, 27.382], [4.303, 7.608, 29.534], [6.455, 9.129, 29.534], [6.455, 10.65, 27.382], [4.303, 6.086, 31.686], [4.303, 7.608, 33.838], [6.455, 9.129, 33.838], [6.455, 10.65, 31.686]]}, "superlattice_after_relaxing": {"cell_A": [[8.607, 0.0, 0.0], [0.0, 12.172, 0.0], [0.0, 0.0, 34.913]], "symbols": ["Zn", "Te", "Zn", "Te", "Zn", "Te", "Zn", "Te", "Zn", "Te", "Zn", "Te", "Mg", "Te", "Mg", "Te", "Zn", "Te", "Zn", "Te", "Mg", "Te", "Zn", "Te", "Zn", "Te", "Zn", "Te", "Mg", "Te", "Zn", "Te", "Zn", "Te", "Zn", "Te", "Zn", "Te", "Zn", "Te", "Zn", "Te", "Zn", "Te", "Mg", "Te", "Mg", "Te", "Zn", "Te", "Zn", "Te", "Mg", "Te", "Zn", "Te", "Zn", "Te", "Zn", "Te", "Mg", "Te", "Zn", "Te", "In", "As", "In", "As", "In", "As", "In", "As", "In", "As", "In", "As", "In", "As", "In", "As", "In", "As", "In", "As", "In", "As", "In", "As", "In", "As", "In", "As", "In", "As", "In", "As", "In", "As", "In", "As", "In", "As", "In", "As", "In", "As", "In", "As", "In", "As", "In", "As", "In", "As", "In", "As", "In", "As", "In", "As", "In", "As", "In", "As", "In", "As", "In", "As"], "positions_A": [[8.593, 0.104, 1.037], [8.596, 1.514, 3.284], [2.132, 3.046, 3.299], [2.141, 4.641, 1.181], [8.582, 0.05, 5.497], [-0.003, 1.509, 7.732], [2.138, 3.052, 7.797], [2.15, 4.436, 5.54], [8.599, 6.191, 1.001], [-0.002, 7.669, 3.197], [2.142, 9.189, 3.241], [2.147, 10.741, 1.118], [8.594, 6.104, 5.475], [8.543, 7.596, 7.787], [2.141, 9.201, 7.74], [2.088, 10.67, 5.415], [4.306, 0.096, 0.982], [4.3, 1.574, 3.169], [6.462, 3.044, 3.278], [6.458, 4.642, 1.168], [4.315, 0.084, 5.479], [4.302, 1.565, 7.807], [6.465, 3.05, 7.784], [6.452, 4.416, 5.519], [4.303, 6.186, 1.03], [4.301, 7.688, 3.22], [6.462, 9.188, 3.304], [6.451, 10.727, 1.156], [4.312, 6.106, 5.487], [4.365, 7.612, 7.789], [6.463, 9.183, 7.774], [6.508, 10.607, 5.537], [8.585, 0.056, 9.939], [8.594, 1.531, 12.121], [2.137, 3.056, 12.108], [2.14, 4.597, 9.949], [8.582, 0.032, 14.304], [0.003, 1.524, 16.523], [2.135, 3.103, 16.684], [2.152, 4.425, 14.371], [8.589, 6.11, 9.944], [-0.001, 7.665, 12.06], [2.144, 9.187, 12.087], [2.15, 10.761, 9.993], [8.598, 6.092, 14.327], [8.539, 7.628, 16.617], [2.139, 9.251, 16.654], [2.087, 10.65, 14.278], [4.325, 0.048, 9.945], [4.309, 1.585, 12.06], [6.463, 3.057, 12.12], [6.465, 4.571, 9.955], [4.315, 0.06, 14.343], [4.305, 1.591, 16.643], [6.478, 3.1, 16.692], [6.455, 4.412, 14.375], [4.319, 6.101, 9.946], [4.302, 7.678, 12.064], [6.461, 9.188, 12.119], [6.457, 10.692, 9.944], [4.313, 6.093, 14.323], [4.369, 7.651, 16.597], [6.464, 9.255, 16.691], [6.511, 10.589, 14.373], [8.604, -0.078, 18.898], [8.606, 1.525, 20.969], [2.155, 3.038, 20.893], [2.147, 4.485, 18.688], [8.611, -0.024, 23.106], [8.61, 1.501, 25.257], [2.154, 3.026, 25.23], [2.155, 4.544, 23.071], [8.609, -0.013, 27.418], [8.608, 1.497, 29.58], [2.152, 3.024, 29.543], [2.154, 4.545, 27.39], [8.607, -0.006, 31.757], [8.604, 1.466, 33.943], [2.149, 2.956, 33.779], [2.151, 4.552, 31.693], [8.604, 5.965, 18.917], [8.613, 7.592, 20.97], [2.158, 9.121, 20.926], [2.157, 10.638, 18.792], [8.613, 6.071, 23.12], [8.611, 7.593, 25.267], [2.156, 9.113, 25.252], [2.157, 10.623, 23.097], [8.61, 6.068, 27.416], [8.608, 7.588, 29.567], [2.152, 9.113, 29.542], [2.155, 10.639, 27.399], [8.608, 6.077, 31.731], [8.606, 7.543, 33.909], [2.153, 9.027, 33.754], [2.152, 10.64, 31.688], [4.315, -0.083, 18.945], [4.313, 1.528, 21.0], [6.46, 3.044, 20.918], [6.467, 4.467, 18.706], [4.309, -0.024, 23.126], [4.309, 1.506, 25.266], [6.461, 3.027, 25.237], [6.46, 4.553, 23.086], [4.308, -0.014, 27.417], [4.305, 1.502, 29.569], [6.458, 3.023, 29.543], [6.459, 4.545, 27.394], [4.304, -0.007, 31.733], [4.304, 1.469, 33.906], [6.456, 2.957, 33.768], [6.456, 4.555, 31.688], [4.314, 5.955, 18.887], [4.305, 7.581, 20.951], [6.456, 9.11, 20.887], [6.458, 10.6, 18.712], [4.306, 6.071, 23.113], [4.307, 7.591, 25.263], [6.459, 9.114, 25.232], [6.459, 10.619, 23.065], [4.307, 6.068, 27.416], [4.305, 7.587, 29.572], [6.457, 9.113, 29.542], [6.458, 10.634, 27.39], [4.303, 6.076, 31.739], [4.301, 7.534, 33.927], [6.452, 9.027, 33.768], [6.455, 10.639, 31.696]]}, "run_times": ["r²SCAN+rVV10 relaxation of a strained layer in VASP, 2 runs (4 to 32 atoms): 54 to 3,094 s each on 16 vCPUs (AMD EPYC).", "r²SCAN and HSE06 levels of a strained layer in VASP, 2 runs (4 to 32 atoms): 94 to 1,539 s each on 16 vCPUs (AMD EPYC).", "r²SCAN levels of a strained layer, without and with spin–orbit coupling, in VASP, 2 runs (4 to 32 atoms): 46 to 1,013 s each on 16 vCPUs (AMD EPYC).", "r²SCAN relaxation of the superlattice in VASP (128 atoms): 5,602 s on 60 vCPUs (AMD EPYC)."]}